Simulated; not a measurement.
{"formula": "Ba4CoNbO8", "space_group": "Cmmm", "property": "magnetic ground state among collinear orders", "method": {"name": "r²SCAN+U (U = 2.3 eV on Co)", "program": "dft", "known_error": "On oxides and halides with a U in our tests, it told rightly whether a magnet has a net moment or is an antiferromagnet in 158 of 184, missed measured ordered moments by 0.3 μB on average, and gave an order to 10 of 11 that really have none. Its competing phases and elements may have used one too. Put on one zero, their energies agreed within 0.13 meV per atom in nine of ten, but about one magnetic run in fifty ended in another state."}, "notes": ["The moments are spins alone, and a site's is that within a sphere whose radius is about 0.4 of its atom's shortest bond.", "A label such as O1 counts that element's sites, in the structure's order.", "In our tests on oxides, the gap in r²SCAN with a U missed measured ones by 0.5 eV on average, and was about as often too wide as too narrow."], "caution": "Some of these results are doubtful; see the notes after them.", "structure": {"cell": {"a": 5.811, "b": 13.151, "c": 5.798}, "sites": [["Ba", "4i", 0, 0.3558, 0], ["Ba", "4j", 0, 0.1421, 0.5], ["Co", "2a", 0, 0, 0], ["Nb", "2c", 0.5, 0, 0.5], ["O", "4i", 0, 0.1466, 0], ["O", "4j", 0, 0.346, 0.5], ["O", "8o", 0.2589, 0, 0.2577]], "relaxed_in": "r²SCAN+U (U = 2.3 eV on Co)", "starting_structure": "a calculated one, made by putting other elements into a structure from the Materials Project or the Crystallography Open Database and relaxing it with the learned potential PET-OMat"}, "values": {"magnetic_order": "antiferromagnetic", "kind_of_order_is_decided_in_this_method": false, "net_moment_μB_per_formula_unit": 0.0, "site_moments_μB": {"Co": [2.96, -2.96], "O1": [0.23, -0.23], "O3": [0.06, -0.06]}, "list_of_orders": [{"order": "the ground state's order (spins opposed in half of the Co–Co pairs at 5.80 Å and none at 7.19 Å)", "energy_meV_per_magnetic_atom": -15.8}, {"order": "spins opposed in half of the Co–Co pairs at 5.80 Å and half at 7.19 Å", "energy_meV_per_magnetic_atom": -15.7}, {"order": "spins opposed in half of the Co–Co pairs at 5.80 Å and all at 7.19 Å", "energy_meV_per_magnetic_atom": -15.7}, {"order": "spins opposed in all of the Co–Co pairs at 5.80 Å and half at 7.19 Å", "energy_meV_per_magnetic_atom": -1.3}, {"order": "parallel spins", "energy_meV_per_magnetic_atom": 0}]}, "ground_state": {"method": "r²SCAN+U", "program": "dft", "energy_above_hull_meV_per_atom": 0}, "notes_on_the_results": {"notes": ["By their coarse meshes of k-points, the list's energies can be several meV off.", "Spins are opposed in half of the Co–Co pairs at 5.80 Å and in none at 7.19 Å. The spins form alternating (001) layers, 5.8 Å apart.", "This is the lowest state found from seven collinear starts. The list's distances and energies, per Co, are from rougher runs with fewer k-points, on the structure relaxed from parallel spins. With the full k-points, and relaxed only where that promised a gain, this state lies 15.7 meV per Co below parallel spins. Relaxing this order promised next to no gain, so its structure is the one to which the parallel start relaxed. The list leaves out further states, from +0.1 up.", "The electrons with a U may settle in several states, and this is the lowest that a search found in this cell."]}}